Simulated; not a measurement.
{"formula": "TiFe6Ga", "space_group": "Cmmm", "property": "magnetocrystalline anisotropy and orbital moments", "method": {"name": "r²SCAN with spin–orbit coupling, in the projected form, by second variation, summed by tetrahedra, without the spins' canting", "program": "dft", "known_error": "On 20 ferromagnetic metals in our tests, given their measured structures and orders, it had the measured easy direction for 16 and the anisotropy constant within a factor of two for 10, but another order can reverse its sign. r²SCAN has no unique form for spins that can tilt. On 60 random magnets with small cells, in the DFT code but with smearing, older PAW data and coarser k-meshes, the spin–orbit part in its multicollinear form, which we trust less, differed from the projected form's by a median of 21%, and had the other sign for 6."}, "notes": ["The anisotropy field is 2K/M, the magnetic hardness is √(K/μ₀M²), and the bound on the energy product is for a coercivity as large as that field.", "The anisotropy is for 0 K, and includes the dipolar energy. We haven't tested the orbital moments against measurements.", "An element's sites are numbered as they come in the structure.", "The remaining notes are on the crystal's structure and ground state.", "r²SCAN puts the magnetic metals Cr, Fe and Co too low in energy beside many of their compounds, so one that has been made can seem unstable, most of all where that element is among its competing phases.", "r²SCAN can give a metal moments that are too large, or that the real one lacks, and can choose the wrong order."], "values": {"anisotropy_constant_MJ_per_m3": 0.24, "anisotropy_energy_meV_per_magnetic_atom": 0.025, "easy_axis": "c", "hard_axis": "a", "direction_is_clear_of_the_k_point_error": true, "anisotropy_field_T": 0.38, "magnetic_hardness_parameter": 0.35, "bound_on_the_energy_product_kJ_per_m3": 363, "spin_magnetisation_T": 1.58, "orbital_moments_μB": {"spins along c": {"Ti": -0.019, "Fe1": 0.05, "Fe2": 0.052, "Fe3": 0.05}, "spins along b": {"Ti": -0.019, "Fe1": 0.051, "Fe2": 0.052, "Fe3": 0.05}}}, "structure": {"cell": {"a": 5.908, "b": 8.187, "c": 4.1}, "sites": [["Ti", "2a", 0, 0, 0], ["Fe", "4e", 0.25, 0.25, 0], ["Fe", "4h", 0.2478, 0, 0.5], ["Fe", "4j", 0, 0.2543, 0.5], ["Ga", "2b", 0.5, 0, 0]], "relaxed_in": "r²SCAN", "starting_structure": "a calculated one from the Alexandria database"}, "ground_state": {"method": "r²SCAN", "program": "dft", "energy_above_hull_meV_per_atom": 33, "magnetic_order": "ferrimagnetic"}, "notes_on_the_results": {"notes": ["Spin–orbit coupling is added to the collinear state by second variation. In r²SCAN the spin moments within atomic spheres are Ti −1.05, Fe1 2.55, Fe2 2.60, Fe3 2.74, Ga −0.10 μB. The magnetic atoms are taken to be those of Fe1, Fe2 and Fe3.", "The easiest direction is c. Spins along b cost 0.0247 meV per magnetic atom more, and along a, the hardest, 0.0311. The barrier between the first two is K = 0.239 MJ/m³, to within about 0.021 from the k-points and how they are summed.", "In meV per magnetic atom, the energy along b less that along c is made of +0.0219 from spin–orbit coupling in second variation with smearing, +0.0043 from removing the smearing and −0.0015 from the dipolar fields between the atoms (without a sample's shape). Half the change in each element's spin–orbit energy is Ti +0.0026, Fe +0.0165, Ga +0.0029. That splits what two elements cause together equally between them, and would add up to the first part if second order were exact.", "Orbital moments are means over a site's atoms, projected on orthogonalised (Löwdin) atomic orbitals, in second variation, and positive where parallel to the atom's spin.", "The dipolar part is summed over the spin density of the run without spin–orbit coupling. It leaves out each atom's field on itself, taking an atom to be all the points that lie nearest to it. With touching spheres as the atoms, it would be −0.0016 meV per magnetic atom, in place of −0.0015.", "In its projected form, r²SCAN sees the spin density only along the direction that is being tested, so a tilt of the spins away from that direction has no exchange field. Symmetry lets the spins cant when they lie along some of these directions. The projected form leaves out the energy of that canting, which can exceed the whole anisotropy, and reverse its sign.", "The finest k-mesh has 4,096 points. The directions' energies are summed on it by tetrahedra, which have no smearing but converge more slowly with the k-mesh. The density, the spin and orbital moments and the elements' shares have a Gaussian smearing of 0.1 eV. The PAW data and the cutoff, of 561 eV, are the defaults of the DFT code."]}, "run_times": {"this_property": ["r²SCAN single point (8 atoms, 512 k-points, spin-polarised): 26 s on 4 vCPUs (Intel Xeon).", "NumPy and SciPy, dipolar sum over the spin density: 3 s on 4 vCPUs (Intel Xeon).", "r²SCAN single point with force-theorem magnetic anisotropy, continued from the converged state (8 atoms, 512 k-points, 4,096-point k-mesh for the non-self-consistent bands, spin-polarised): 5.2 min on 4 vCPUs (Intel Xeon).", "Together these used 23 vCPU-minutes."]}}